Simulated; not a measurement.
{"property": "adsorption energy", "adsorbate": "OH", "adsorbate_name": "hydroxyl radical", "adsorbate_formula": "HO", "surface": "bare α-Al₂O₃(0001)", "series": ["Adsorption of OHx on bare α-Al₂O₃(0001), changing the number of H", "Adsorption of the radicals CH3, NH2, OH and F on bare α-Al₂O₃(0001), changing the element", "Adsorption of OH on bare oxides, changing the oxide", "Adsorption of OH on bare Al₂O₃, changing its form and face", "Adsorption of OH on α-Al₂O₃(0001), changing how the surface is ended"], "definition": "The energy of the slab with one adsorbate, less those of the relaxed clean slab and the free adsorbate, so that a negative one means binding. It has no zero-point, thermal or spin–orbit term.", "method": "Plane-wave PAW DFT, with a dipole correction and Gaussian smearing of 0.01 eV, extrapolated to none. r²SCAN+rVV10 relaxed the slabs at a cutoff of 570 eV with the Γ point. rev-vdW-DF2, RPBE-D3, HSE06-D3 and ωB97M-V are self-consistent single points on those structures, at 510 eV (570 for ωB97M-V). D3 is the dftd3 library's, with zero damping for RPBE and Becke–Johnson damping for HSE06. The free adsorbate is in a box, at Γ. The DFT code's cutoffs are the middle of a smooth edge, and its single points have its search for lower electronic states. Its runs with the adsorbate are spin-polarised, with the total moment held.", "slab": "The slab was cut from the bulk crystal, with 4 Al–O₃–Al layers, of which the lowest is held. Its back is bare and relaxed. Its cell has 56 Al and 84 O, and one adsorbate on one side, which is 0.73 per nm².", "search": "The learned potential PET-MAD with D3 proposed poses from 80 starts and 24 further moves. DFT took a few steps in 2 trials, and went on to relax 2. The search was for the whole molecule, and didn't look for its reactions, whose products may lie much lower. Starts were put in contact, so a barrier may lie between the gas and a structure here.", "known_errors": "Against 25 measured energies of small molecules on bare MgO, TiO₂ and ZnO, r²SCAN+rVV10 passed our check. It missed them by 0.12 eV on average (20% of their mean), always binding too strongly, and changes between like cases by 0.08 eV (23%). The other methods' errors in the energies were 9% in rev-vdW-DF2, 17% in RPBE-D3, 24% in HSE06-D3 and 19% in ωB97M-V. None of those adsorbates was a radical or a reactive fragment, so this case counts as unchecked. In 76 adsorptions of molecules on silicon and, less often, its oxide and nitride, mostly weak ones, the mean differences from our values corrected to CCSD(T) were 8% (0.05 eV) for r²SCAN+rVV10, 10% for rev-vdW-DF2, 12% for ωB97M-V, 15% for RPBE-D3 and 17% for HSE06-D3. In 70 random cases, two searches that were at least as thorough as this one differed by over 0.05 eV in five (by up to 1.2 eV, or about 50%), and in a sixth only one of them found a minimum with the molecule whole. So a lower structure is missed in a few per cent or more. In 25 cases, 1.3 to 2 times the area moved the energy by 0.02 eV on average (1%), and 0.19 at most. In 27 cases on nine crystalline faces, a slab half as thick again moved it by 0.01 eV on average (1%) and 0.08 at most, but on rutile TiO₂(110) the thickness moved it by up to 0.3 eV (12%).", "adsorption_energy_eV": {"r²SCAN+rVV10": -2.11, "rev-vdW-DF2": -2.39, "RPBE-D3": -2.2, "HSE06-D3": -1.66, "ωB97M-V": -1.48}, "agreement": "The 5 functionals agree on the sign. They span 0.91 eV, or 43% of r²SCAN+rVV10's value.", "in_r²SCAN+rVV10": {"geometry": {"about": "A bond here is a distance within 0.4 Å of the sum of two covalent radii, or 0.3 Å with H.", "binding": "Its O is bonded to 1 Al of the surface.", "bonds_to_the_surface": {"adsorbate O to surface Al (which had bonds to 3 O)": {"ang": [1.73], "bond_index_ICOBI": [0.69]}}, "height_of_its_lowest_O_over_the_outermost_Al_and_O_ang": 2.29, "its_most_changed_bonds_free_and_adsorbed_ang": {"O–H": [[0.973, 0.958]]}, "largest_move_in_the_slab_but_for_H_ang": {"Al": 0.51}, "shortest_distance_to_its_periodic_images_ang": 11.79}, "parts_of_the_energy_eV": {"straining_the_slab": 1.3, "straining_the_adsorbate": 0.01, "joining_the_two_in_those_shapes": -3.42}, "rVV10's_term_within_the_whole_eV": -0.06, "bader_charges_e": {"net_on_the_adsorbate's_atoms": -0.73, "at_its_closest_bonds_before_and_after": {"adsorbate O": [-0.56, -1.31], "surface Al (which had bonds to 3 O)": [2.55, 2.59]}}, "dipole_of_the_free_adsorbate_debye": 1.64, "shift_of_the_vacuum_level_on_adsorption_eV": 0.24, "moments_muB": {"free_adsorbate": 1.0, "clean_slab": 0.0, "slab_with_the_adsorbate": 1.0, "of_which_on_the_adsorbate_by_hirshfeld": 0.16, "largest_on_an_atom_of_the_slab": {"O": 0.47}}, "vibrations": {"about": "Harmonic and unscaled. The slab is fixed but for atoms bonded to the adsorbate (unless 6.5 or more times as heavy as their partner), so some modes are partly the slab's. The zero-point change is with all of it fixed. The adsorbed list has only modes with over 12% of their kinetic energy on the adsorbate. Modes against the surface are rough, and those under 100 cm⁻¹ aren't listed.", "free_per_cm": [3716], "adsorbed_per_cm": [3883, 760, 655, 510, 291, 257, 135, 103], "change_of_zero_point_energy_on_adsorption_eV": 0.12}, "structure": {"about": "In Å, from the slab's nearest atom, with z along the outward normal.", "cell_ang": [[12.576, 0.0, 0.0], [-6.288, 10.891, 0.0], [0.0, 0.0, 24.0]], "adsorbate": ["O -0.06 0.36 1.69", "H 0.73 0.67 2.13"], "nearest_atoms_of_the_slab": ["Al 0.00 0.00 0.00", "O -0.29 1.59 -0.81", "O -1.28 -0.98 -0.65", "O 1.51 -0.51 -0.68", "O 2.26 2.11 -0.65", "O -2.93 1.04 -0.64", "Al -1.85 2.15 -1.54", "O 0.61 -2.94 -0.64", "Al 2.65 0.57 -1.51", "Al 0.90 2.65 -1.87"]}}, "orbital_levels_from_the_vacuum_eV": {"about": "A thin slab's edges differ from a thick crystal's, and may be those of either face. An empty level within 1.2 eV of the vacuum is left out.", "r²SCAN+rVV10": {"clean_slab_over_the_whole_zone": {"highest_filled": -6.63, "lowest_empty": -1.29}, "free_adsorbate": {"highest_filled": -7.69, "lowest_empty": -5.34}, "with_the_adsorbate_on_the_mesh": {"highest_filled": -6.69, "lowest_empty": -6.34, "shares_of_those_on_the_adsorbate": [0.02, 0.16]}}, "HSE06": {"clean_slab_over_the_whole_zone": {"highest_filled": -7.37}, "free_adsorbate": {"highest_filled": -8.82, "lowest_empty": -4.72}, "with_the_adsorbate_on_the_mesh": {"highest_filled": -7.51, "lowest_empty": -6.2, "shares_of_those_on_the_adsorbate": [0.02, 0.11]}}}, "runs_below": "They are those on the slab with its adsorbate, and any that ran out of memory. The references' had like inputs, and are left out with their warnings. The first steps were stopped after six on purpose, which the DFT code can call a failure.", "run_times": ["search for poses with the learned potential PET-MAD-S 1.6.0 and D3 (142 atoms): 775 s on 16 vCPUs (AMD EPYC).", "r²SCAN+rVV10 first steps from several poses in the DFT code (142 atoms): 315 s on 8 vCPUs (AMD EPYC).", "r²SCAN+rVV10 relaxation, 2 runs (142 atoms): 153 to 227 s each on 8 vCPUs (AMD EPYC).", "r²SCAN+rVV10 forces at displaced structures, for vibrations, in the DFT code (142 atoms): 706 s on 8 vCPUs (AMD EPYC).", "r²SCAN+rVV10 single point (142 atoms): 216 s on 8 vCPUs (AMD EPYC).", "rev-vdW-DF2 and RPBE single points (142 atoms): 141 s on 8 vCPUs (AMD EPYC).", "HSE06 single point (142 atoms): 29 s on one H200.", "ωB97M-V single point (142 atoms): 38 s on one H200."]}